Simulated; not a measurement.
{"formula": "Rb2LiBS3", "space_group": "C2", "property": "electric field gradients and quadrupole couplings", "method": {"name": "r²SCAN+rVV10", "program": "dft", "known_error": "In our tests on 74 crystals, 83 quadrupole couplings of various elements lay typically 10% from the measured ones, and within 25% four times in five, though small ones can be far off."}, "notes": ["The gradients are for atoms at rest. Vzz is the tensor's principal value of largest size. A coupling is the size of eQVzz/h, for the isotope's tabulated quadrupole moment Q (Stone, IAEA, INDC(NDS)-0833, 2021). A site's number counts its element's sites in the structure's order.", "The remaining notes are on the crystal's structure and ground state.", "The gap in r²SCAN+rVV10 is typically 20 to 30% too narrow, by our tests."], "caution": "Some of these results are doubtful; see the notes after them.", "values": {"sites": {"Rb1": {"Vzz_1e21_V_per_m2": 4.23, "asymmetry": 0.04, "isotope": "87Rb", "quadrupole_coupling_size_MHz": 13.7, "highest_NQR_line_MHz": 6.83}, "Rb2": {"Vzz_1e21_V_per_m2": -2.11, "asymmetry": 0.26, "isotope": "87Rb", "quadrupole_coupling_size_MHz": 6.82, "highest_NQR_line_MHz": 3.45}, "Rb3": {"Vzz_1e21_V_per_m2": -3.36, "asymmetry": 0.85, "isotope": "87Rb", "quadrupole_coupling_size_MHz": 10.9, "highest_NQR_line_MHz": 6.04}, "Li": {"Vzz_1e21_V_per_m2": 0.108, "asymmetry": 0.21, "isotope": "7Li", "quadrupole_coupling_size_MHz": 0.104, "highest_NQR_line_MHz": 0.053}, "B": {"Vzz_1e21_V_per_m2": 2.33, "asymmetry": 0.17, "Vzz_axis": "at 90° to its shortest bond (to S)", "isotope": "11B", "quadrupole_coupling_size_MHz": 2.29, "highest_NQR_line_MHz": 1.15}, "S1": {"Vzz_1e21_V_per_m2": 9.32, "asymmetry": 0.67, "isotope": "33S", "quadrupole_coupling_size_MHz": 15.6, "highest_NQR_line_MHz": 8.39}, "S2": {"Vzz_1e21_V_per_m2": -9.99, "asymmetry": 0.84, "isotope": "33S", "quadrupole_coupling_size_MHz": 16.8, "highest_NQR_line_MHz": 9.31}, "S3": {"Vzz_1e21_V_per_m2": 8.89, "asymmetry": 0.93, "isotope": "33S", "quadrupole_coupling_size_MHz": 14.9, "highest_NQR_line_MHz": 8.46}}}, "structure": {"cell": {"a": 10.69, "b": 7.491, "c": 9.067, "beta": 105.86}, "sites": [["Rb", "2a", 0, 0, 0], ["Rb", "2b", 0, 0.2115, 0.5], ["Rb", "4c", 0.1615, 0.7143, 0.691], ["Li", "4c", 0.1291, 0.4501, 0.9804], ["B", "4c", 0.161, 0.6787, 0.2281], ["S", "4c", 0.071, 0.468, 0.2257], ["S", "4c", 0.15, 0.8643, 0.3512], ["S", "4c", 0.2381, 0.1941, 0.907]], "relaxed_in": "r²SCAN+rVV10", "starting_structure": "a guess, made by putting other elements into another crystal's structure, and relaxing or resizing it with learned potentials"}, "ground_state": {"method": "r²SCAN+rVV10", "program": "dft", "energy_above_hull_meV_per_atom": 0, "magnetic_order": "none"}, "notes_on_the_results": {"notes": ["By Löwdin's projections, B's p orbital along the axis of Vzz holds 0.66 electrons, and the two across it 0.83 each on average. These counts move charge from anions to cations, so they compare only between sites with like neighbours, and to about 0.03 electron. In our tests an imbalance of under 0.2 electron followed the gradient poorly.", "Where the asymmetry is near 1, Vzz's sign and axis say little."]}, "run_times": {"this_property": ["r²SCAN+rVV10 single point with electric field gradients (14 atoms, 128 k-points): 10 s on 16 vCPUs (AMD EPYC).", "r²SCAN+rVV10 single point (14 atoms, 128 k-points): 17 s on 16 vCPUs (Intel Xeon).", "Together these used 7.2 vCPU-minutes."]}}